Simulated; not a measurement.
{"formula": "La3Co2In3", "space_group": "P-62m", "property": "Bader charges", "method": {"name": "r²SCAN, with Bader's analysis of the density", "program": "our DFT code", "known_error": "In our tests on over 100 crystals, our DFT code's and VASP's mean charges of an element differed by 0.01 e in the median, and by about 0.3 e at most, in perchlorates, where our DFT code's match a calculation with all the electrons."}, "notes": ["A Bader charge is not an oxidation state: in a salt it's usually smaller, and in an alloy it also counts how the atoms share the space.", "Our own script averages the atoms' charges, and gives any maximum of the density on a bond between two like atoms of a non-metal or metalloid to those atoms.", "Electrons between the atoms, as in an electride, count as an atom's unless the density has a maximum there.", "The remaining notes are on the crystal's structure and ground state.", "r²SCAN puts the magnetic metals Cr, Fe and Co too low in energy beside many of their compounds, so one that has been made can seem unstable, most of all where that element is among its competing phases.", "r²SCAN can give a metal moments that are too large, or that the real one lacks, and can choose the wrong order."], "caution": "The crystal's structure or ground state is in some doubt; see the notes after the results.", "structure": {"cell": {"a": 7.734, "c": 3.985}, "sites": [["La", "3f", 0.4144, 0, 0], ["Co", "2d", "1/3", "2/3", 0.5], ["In", "3g", 0.7636, 0, 0.5]], "relaxed_in": "r²SCAN", "starting_structure": "a guess, made by putting other elements into a known structure and scaling its cell"}, "values": {"mean_charges_e": {"La": 1.23, "Co": -0.85, "In": -0.66}, "mean_basin_volumes_Å3": {"La": 23.9, "Co": 21.6, "In": 30.5}}, "ground_state": {"method": "r²SCAN", "program": "our DFT code", "energy_above_hull_meV_per_atom": 206, "magnetic_order": "antiferromagnetic"}, "notes_on_the_results": {"notes": ["The remaining notes are on the crystal's structure and ground state.", "Another structure of this formula, one from OQMD in space group C2/m, lies 116 meV per atom below the crystal.", "A distortion to a lower symmetry strains the crystal by up to 0.7% and shifts atoms by up to 0.07 Å, which is averaged out in the structure that is given."]}, "run_times": {"this_property": ["Our DFT code, r²SCAN single point with Bader charges (16 atoms, 312 k-points, spin-polarised): 2.9 min on 16 vCPUs (AMD EPYC)."]}}